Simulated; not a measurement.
{"formula": "Ni15IrZn4", "space_group": "P4/mmm", "property": "Mössbauer parameters", "of": {"nucleus": "193Ir"}, "method": {"name": "r²SCAN", "program": "dft", "known_error": "These runs use the DFT code's usual PAW data, as the ground state did."}, "notes": ["The hyperfine field rests on the calculated magnetic order, leaves out its orbital and dipolar parts, which can be as large, and isn't given as a value. It has hardly been tested at this nucleus, and may be several times off.", "Spin–orbit coupling is left out, which can move the gradients at and beside Ir. In our tests it moved some heavy elements' by next to nothing, and Bi's in Bi₂Se₃ by over half.", "The gradients are those of the magnetic state, whose order, uneven filling of the orbitals or slight distortion can give a site a gradient or an asymmetry that the structure's symmetry forbids.", "The remaining notes are on the crystal's structure and ground state.", "The magnetic orders were compared without spin–orbit coupling, which is strong on Ir, and can change which is lowest.", "r²SCAN can give a metal moments that are too large, or that the real one lacks, and can choose the wrong order."], "structure": {"cell": {"a": 3.558, "c": 17.579}, "sites": [["Ni", "1a", 0, 0, 0], ["Ni", "2e", 0, 0.5, 0.5], ["Ni", "2g", 0, 0, 0.2015], ["Ni", "2g", 0, 0, 0.4006], ["Ni", "4i", 0, 0.5, 0.1019], ["Ni", "4i", 0, 0.5, 0.3014], ["Ir", "1c", 0.5, 0.5, 0], ["Zn", "2h", 0.5, 0.5, 0.2033], ["Zn", "2h", 0.5, 0.5, 0.4008]], "relaxed_in": "r²SCAN", "starting_structure": "a calculated one from the Alexandria database"}, "values": {"sites": {"Ir": {"isomer_shift_mm_per_s": 0.86, "quadrupole_splitting_mm_per_s": -0.45, "Vzz_1e21_V_per_m2": -2.9, "asymmetry": 0, "Vzz_axis": "along c", "contact_hyperfine_field_T": null}}}, "ground_state": {"method": "r²SCAN", "program": "dft", "energy_above_hull_meV_per_atom": 15, "magnetic_order": "ferromagnetic"}, "notes_on_the_results": {"notes": ["The parameters are for atoms at rest. Velocities are for the γ ray of 73 keV. The splitting has the sign of eQVzz, for the ground level's tabulated quadrupole moment Q of +751 mb (Stone, IAEA, INDC(NDS)-0833, 2021).", "At Ir the calculation gives a contact hyperfine field of −55.4 T, counted as positive along the crystal's net spin moment.", "By Löwdin's projections in the DFT code, Ir's d orbitals hold 8.10 electrons, and dxy + dx²−y² − (dxz + dyz)/2 − dz² is −0.02, with z along the axis of Vzz. These counts move charge from anions to cations, so they compare only between sites with like neighbours, and to about 0.03 electron. A positive imbalance makes Vzz more positive, but uneven p orbitals, which aren't counted, often outweigh it.", "The isomer shift is against Ir metal, from the density at the nucleus by a straight line that is fitted to the measured shifts of 7 sites. So few sites make the known error itself unsure, and five of them are complex ions, which we calculated in salts of our own choice."]}, "run_times": {"this_property": ["r²SCAN single point with electric field gradients (20 atoms, 900 k-points, spin-polarised): 3.0 min on 16 vCPUs (Intel Xeon).", "r²SCAN single point with electric field gradients on a coarser k-mesh as a check (20 atoms, 392 k-points, spin-polarised): 3.2 min on 4 vCPUs (Intel Xeon).", "r²SCAN single point (20 atoms, 1,014 k-points, spin-polarised): 6.7 min on 16 vCPUs (Intel Xeon).", "Together these used 2.8 vCPU-hours."]}}